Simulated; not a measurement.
{"formula": "Fr3Cu2Cl6", "space_group": "I4/mmm", "property": "Bader charges", "method": {"name": "r²SCAN+rVV10, with Bader's analysis of the density", "program": "our DFT code", "known_error": "In our tests on over 100 crystals, our DFT code's and VASP's mean charges of an element differed by 0.01 e in the median, and by about 0.3 e at most, in perchlorates, where our DFT code's match a calculation with all the electrons."}, "notes": ["Sites are numbered by element in the order of the structure's list, and are given only where an element's atoms differ by 0.05 e or more.", "A Bader charge is not an oxidation state: in a salt it's usually smaller, and in an alloy it also counts how the atoms share the space.", "Our own script averages the atoms' charges, and gives any maximum of the density on a bond between two like atoms of a non-metal or metalloid to those atoms.", "Electrons between the atoms, as in an electride, count as an atom's unless the density has a maximum there.", "The values leave out spin–orbit coupling.", "The remaining notes are on the crystal's structure and ground state.", "Nearly all the compounds of Fr from which the hull is built are copies of like elements' compounds, so a missing competing phase is likelier than usual.", "r²SCAN binds monovalent Cu in halides too weakly against divalent Cu and the metal, by 0.3 to 0.5 eV for each Cu atom in our tests against measurement. So it makes the real CuCl, CuBr and CuI unstable, and halides with less Cu too stable.", "Without a U, r²SCAN+rVV10 can turn an insulating oxide or halide with moments into a metal.", "r²SCAN+rVV10 can give a metal moments that are too large, or that the real one lacks, and can choose the wrong order."], "caution": "The crystal's structure or ground state is in some doubt; see the notes after the results.", "values": {"mean_charges_e": {"Fr": 0.87, "Cu": 0.84, "Cl": -0.72}, "charges_of_unlike_sites_e": {"Cl1": -0.78, "Cl2": -0.68}, "mean_basin_volumes_Å3": {"Fr": 40.0, "Cu": 13.6, "Cl": 29.3}}, "structure": {"cell": {"a": 4.841, "c": 28.352}, "sites": [["Fr", "2a", 0, 0, 0], ["Fr", "4e", 0, 0, 0.1839], ["Cu", "4e", 0, 0, 0.3943], ["Cl", "4e", 0, 0, 0.31], ["Cl", "8g", 0, 0.5, 0.0901]], "relaxed_in": "r²SCAN+rVV10", "starting_structure": "a guess, made by putting other elements into another crystal's structure, with its cell estimated from like compounds, by learned potentials and a fit to DFT's volumes"}, "ground_state": {"method": "r²SCAN+rVV10", "program": "our DFT code", "energy_above_hull_meV_per_atom": 36, "magnetic_order": "antiferromagnetic"}, "notes_on_the_results": {"notes": ["The basins leave out 3% of the cell, where the density is under 0.001 electrons per bohr³.", "The remaining notes are on the crystal's structure and ground state.", "In its magnetic order, a distortion shifts atoms by up to 0.02 Å, which is averaged out in the structure that is given."]}, "run_times": {"this_property": ["Our DFT code, r²SCAN+rVV10 single point with Bader charges (22 atoms, 160 k-points, spin-polarised): 2.2 min on 16 vCPUs (Intel Xeon)."]}}